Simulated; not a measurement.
{"formula": "BaNi2Sn", "space_group": "R-3m", "property": "Mössbauer parameters", "of": {"nucleus": "119Sn"}, "method": {"name": "r²SCAN", "program": "dft", "known_error": "In our tests its isomer shifts missed 27 measured ones by 0.12 mm/s on average, and its splittings were typically a quarter off, and too large for tin(II)."}, "notes": ["The parameters are for atoms at rest. Velocities are for the γ ray of 23.87 keV. The splitting has the sign of eQVzz, for the excited level's tabulated quadrupole moment Q of −132 mb (Stone, IAEA, INDC(NDS)-0833, 2021).", "The isomer shift is against CaSnO₃ or SnO₂, from the density at the nucleus by a straight line that is fitted to the measured shifts of 27 sites. How well it ranks similar crystals hasn't been tested.", "Spin–orbit coupling is left out, which can move the gradients at and beside Sn. In our tests it moved some heavy elements' by next to nothing, and Bi's in Bi₂Se₃ by over half."], "structure": {"cell": {"a": 4.387, "c": 16.726}, "sites": [["Ba", "3a", 0, 0, 0], ["Ni", "6c", 0, 0, 0.1847], ["Sn", "3b", 0, 0, 0.5]], "relaxed_in": "r²SCAN", "starting_structure": "a calculated one from the Alexandria database"}, "values": {"sites": {"Sn": {"isomer_shift_mm_per_s": 1.56, "quadrupole_splitting_mm_per_s": -1.58, "Vzz_1e21_V_per_m2": 19.0, "asymmetry": 0, "Vzz_axis": "along c"}}}, "ground_state": {"method": "r²SCAN", "program": "dft", "energy_above_hull_meV_per_atom": 122, "magnetic_order": "none"}, "notes_on_the_results": {"notes": ["By Löwdin's projections, Sn's valence shell holds 1.38 s and 3.26 p electrons, of which the p orbital along the axis of Vzz holds 1.03 electrons, and the two across it 1.12 each on average. These counts move charge from anions to cations, so they compare only between sites with like neighbours, and to about 0.03 electron. In our tests an imbalance of under 0.2 electron followed the gradient poorly. In a few test crystals an s electron was worth about +3.6 mm/s of shift, and a p electron −0.4."]}, "run_times": {"this_property": ["r²SCAN single point with electric field gradients, 2 runs (4 atoms): 11 s (5,324 k-points) and 22 s (12,800 k-points) on 16 vCPUs (AMD EPYC).", "r²SCAN single point (4 atoms, 2,560 k-points): 27 s on 4 vCPUs (AMD EPYC).", "Together these used 11 vCPU-minutes."]}}